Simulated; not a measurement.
{"formula": "Rb2PbCr2O8", "space_group": "R-3m", "property": "electric field gradients and quadrupole couplings", "method": {"name": "r²SCAN", "program": "dft", "known_error": "In our tests on 74 crystals, 83 quadrupole couplings of various elements lay typically 10% from the measured ones, and within 25% four times in five, though small ones can be far off."}, "notes": ["The gradients are for atoms at rest. Vzz is the tensor's principal value of largest size. A coupling is the size of eQVzz/h, for the isotope's tabulated quadrupole moment Q (Stone, IAEA, INDC(NDS)-0833, 2021). A site's number counts its element's sites in the structure's order.", "Spin–orbit coupling is left out, which can move the gradients at and beside Pb. In our tests it moved some heavy elements' by next to nothing, and Bi's in Bi₂Se₃ by over half.", "We haven't compared a gradient at Pb with measurement, so the known error doesn't cover it.", "The remaining notes are on the crystal's structure and ground state.", "In a chromate or an alkali metal's vanadate, the gap in r²SCAN can be too wide, as four were by 15 to 23% in our tests.", "With spin–orbit coupling a gap in r²SCAN is usually too narrow, so it needn't be nearer the real one than the gap without."], "structure": {"cell": {"a": 5.766, "c": 21.778}, "sites": [["Rb", "6c", 0, 0, 0.1979], ["Pb", "3a", 0, 0, 0], ["Cr", "6c", 0, 0, 0.3969], ["O", "6c", 0, 0, 0.3228], ["O", "18h", 0.1566, 0.8434, 0.5786]], "relaxed_in": "r²SCAN", "starting_structure": "a calculated one from the Materials Cloud three-dimensional crystals database, as copied in the data set Massive Atomic Diversity"}, "values": {"sites": {"Rb": {"Vzz_1e21_V_per_m2": -5.2, "asymmetry": 0.0, "Vzz_axis": "along c (towards a neighbouring O)", "isotope": "87Rb", "quadrupole_coupling_size_MHz": 16.8, "highest_NQR_line_MHz": 8.4}, "Pb": {"Vzz_1e21_V_per_m2": -22.4, "asymmetry": 0.0}, "Cr": {"Vzz_1e21_V_per_m2": 0.72, "asymmetry": 0.0, "isotope": "53Cr", "quadrupole_coupling_size_MHz": 2.61, "highest_NQR_line_MHz": 1.3}, "O1": {"Vzz_1e21_V_per_m2": 2.1, "asymmetry": 0.0, "isotope": "17O", "quadrupole_coupling_size_MHz": 1.3, "highest_NQR_line_MHz": 0.39}, "O2": {"Vzz_1e21_V_per_m2": 3.01, "asymmetry": 0.26, "isotope": "17O", "quadrupole_coupling_size_MHz": 1.86, "highest_NQR_line_MHz": 0.551}}}, "ground_state": {"method": "r²SCAN", "program": "dft", "energy_above_hull_meV_per_atom": 0, "magnetic_order": "none"}, "run_times": {"this_property": ["r²SCAN single point with electric field gradients (13 atoms, 196 k-points): 9 s on 4 vCPUs (AMD EPYC)."]}}